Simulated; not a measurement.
{"formula": "MnAgAuZn", "space_group": "F-43m", "property": "magnetocrystalline anisotropy and orbital moments", "method": {"name": "r²SCAN with spin–orbit coupling, by second variation with a local stand-in for r²SCAN's exchange–correlation kernel in the spins' response", "program": "dft", "known_error": "We haven't tested its orbital moments against measurements."}, "notes": ["Orbital moments are means over a site's atoms, within atomic spheres, in second variation, and positive where parallel to the atom's spin.", "The finest k-mesh has 729 points, with 48 empty bands and a smearing of 0.1 eV.", "The remaining notes are on the crystal's structure and ground state.", "r²SCAN can give a metal moments that are too large, or that the real one lacks, and can choose the wrong order."], "values": {"anisotropy_constant_MJ_per_m3": null, "spin_magnetisation_T": 0.8, "orbital_moments_μB": {"spins along a": {"Mn": -0.013, "Ag": 0.004, "Au": 0.028}}}, "structure": {"cell": {"a": 6.343}, "sites": [["Mn", "4a", 0, 0, 0], ["Ag", "4c", 0.25, 0.25, 0.25], ["Au", "4d", 0.75, 0.75, 0.75], ["Zn", "4b", 0.5, 0.5, 0.5]], "relaxed_in": "r²SCAN", "starting_structure": "a calculated one from the Alexandria database"}, "ground_state": {"method": "r²SCAN", "program": "dft", "energy_above_hull_meV_per_atom": 45, "magnetic_order": "ferromagnetic"}, "notes_on_the_results": {"notes": ["Spin–orbit coupling is added to the collinear state by second variation. In r²SCAN the spin moments within atomic spheres are Mn 4.21, Ag 0.03, Au 0.06 μB.", "The crystal and its order are cubic, so to second order in the coupling no direction is favoured. The fourth-order constant that is left isn't calculated. In a metal it is usually some hundredths of a MJ/m³, but can be much more where an atom has a large orbital moment."]}, "run_times": {"this_property": ["r²SCAN single point with force-theorem magnetic anisotropy (4 atoms, 9×9×9 k-mesh, spin-polarised): 85 s on 4 vCPUs (Intel Xeon)."]}}